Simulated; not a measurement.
{"formula": "Bi3In5S12", "space_group": "C2/m", "property": "effective masses", "method": {"name": "r²SCAN without spin–orbit coupling or phonons, as the bare bands' conductivity masses, averaged over each edge's carriers at 300 K", "program": "The DFT code and BoltzTraP2 26.3.1", "known_error": "In our tests against HSE06 with spin–orbit coupling, r²SCAN's mean masses were 8% off for the electrons of 12 semiconductors and 13% off for the holes of nine, which were mostly too light."}, "notes": ["A carrier's mass is the harmonic mean over directions.", "The distance to the next band is the least at one k-point, among the states within 0.1 eV of the edge.", "Spin–orbit coupling on its heavy atoms can change the masses markedly.", "Coordinates of k are in the reciprocal axes of the conventional cell.", "The remaining notes are on the crystal's structure and ground state.", "With spin–orbit coupling a gap in r²SCAN is usually too narrow, so it needn't be nearer the real one than the gap without."], "caution": "The crystal's structure or ground state is in some doubt; see the notes after the results.", "structure": {"cell": {"a": 33.419, "b": 3.892, "c": 14.47, "beta": 90.38}, "sites": [["Bi", "4i", 0.1345, 0, 0.4852], ["Bi", "4i", 0.3228, 0, 0.7699], ["Bi", "4i", 0.447, 0, 0.2904], ["In", "2a", 0, 0, 0], ["In", "2c", 0, 0, 0.5], ["In", "4i", 0.0698, 0, 0.2199], ["In", "4i", 0.2179, 0, 0.916], ["In", "4i", 0.3265, 0, 0.28], ["In", "4i", 0.4021, 0, 0.0059], ["S", "4i", 0.0057, 0, 0.3187], ["S", "4i", 0.0621, 0, 0.9015], ["S", "4i", 0.1144, 0, 0.6816], ["S", "4i", 0.1251, 0, 0.1029], ["S", "4i", 0.1931, 0, 0.3481], ["S", "4i", 0.2216, 0, 0.7372], ["S", "4i", 0.2277, 0, 0.0902], ["S", "4i", 0.3184, 0, 0.4591], ["S", "4i", 0.3376, 0, 0.1015], ["S", "4i", 0.397, 0, 0.6897], ["S", "4i", 0.4473, 0, 0.473], ["S", "4i", 0.4661, 0, 0.8946]], "relaxed_in": "r²SCAN", "starting_structure": "a calculated one from the Materials Project"}, "values": {"electron_mass_mₑ": 0.93, "electron_masses_by_direction_mₑ": {"along b": 0.42, "at 8° from c": 1.6, "at 8° from the normal to the bc plane": 5.2}, "electron_density_of_states_mass_mₑ": 1.3, "effective_density_of_conduction_states_at_300_K_per_cm3": 3.7e+19, "conduction_bottom_at": "zone-boundary point k = (0, 0, 0.5)", "distance_to_the_next_conduction_band_eV": 0.1, "hole_mass_mₑ": 2.8, "hole_masses_by_direction_mₑ": {"along b": 1.7, "at 2° from the normal to the ab plane": 2.5, "at 2° from a": 12}, "hole_density_of_states_mass_mₑ": 3.0, "effective_density_of_valence_states_at_300_K_per_cm3": 1.3e+20, "valence_top_at": "near k = (0.95, 0.1, 0.01)", "distance_to_the_next_valence_band_eV": 0.03}, "ground_state": {"method": "r²SCAN", "program": "dft", "energy_above_hull_meV_per_atom": 10, "magnetic_order": "none"}, "notes_on_the_results": {"notes": ["The remaining notes are on the crystal's structure and ground state.", "The ground state's band edges weren't searched for again with spin–orbit coupling, so its gap with that may be too wide.", "Spin–orbit coupling narrows the gap in r²SCAN little, if at all. In our tests on such compounds of Pb, Bi or Po, that gap was typically 20 to 30% narrower than HSE06's, which may itself be too wide."]}, "run_times": {"this_property": ["r²SCAN single point with band energies, 6 runs (40 atoms, 20 k-points): from 23 s (bands at 2 k-points) to 8.9 min (bands at 320 k-points) on 16 vCPUs, summing to 26 min.", "BoltzTraP2, band interpolation and Boltzmann transport (40 atoms, 13 bands, 344 irreducible k-points): 10 s on 4 vCPUs (AMD EPYC).", "Together these used 7.0 vCPU-hours."]}}